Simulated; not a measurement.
{"formula": "Rb2LiInP2", "space_group": "Ibam", "property": "orbital make-up of the electronic states", "method": {"name": "r²SCAN+rVV10, with Löwdin's projections of the states", "program": "our DFT code", "known_error": "In our tests on 61 crystals, our DFT code and VASP agreed within 0.05 eV on a centre and 1 point on a share nine times in ten, but another choice of orbitals often changes a share by 10 to 60% of itself, and typically moves a centre by 0.1 eV, or by 0.3 for an early metal's d and 0.7 for a metal's p."}, "notes": ["Our DFT code projects the states on free atoms' orbitals, made orthogonal by Löwdin's method, and our own script averages over energy, so counts and shares are approximate.", "A shell's centre is the mean energy of the middle 80% of its filled states, over all its element's atoms, and its marks are the means around their 10% and 90% points. Its count includes its share of the bonds, so a formally empty shell has one too.", "Energies are from the valence-band top, and states are counted down to −17 eV. A shell may have gaps between its marks, so its centre is a mean and needn't be a level. Weight in a distant band can pull a mark far out, and the centre too.", "The shares of the highest filled and the lowest empty state are means over any states that are degenerate with them. Those within 0.3 eV can differ, since a flatter band nearby can outweigh that state.", "These states are calculated without spin–orbit coupling, which would split In 5p and Rb 4p.", "The remaining notes are on the crystal's structure and ground state.", "The gap in r²SCAN+rVV10 is typically 20 to 30% too narrow, by our tests."], "caution": "Some of these results are doubtful; see the notes after them.", "structure": {"cell": {"a": 6.359, "b": 15.534, "c": 6.466}, "sites": [["Rb", "8j", 0.2317, 0.176, 0], ["Li", "4a", 0, 0, 0.25], ["In", "4b", 0.5, 0, 0.25], ["P", "8j", 0.237, 0.409, 0]], "relaxed_in": "r²SCAN+rVV10", "starting_structure": "a calculated one, made by putting other elements into a structure from the Materials Project or the Crystallography Open Database and relaxing it with the learned potential PET-OMat"}, "values": {"filled_shells": {"Rb 4p": {"electrons_per_atom": 6.0, "centre_eV": -11.93, "lower_mark_eV": -12.2, "upper_mark_eV": -11.7}, "In 5s": {"electrons_per_atom": 1.0, "centre_eV": -5.8, "lower_mark_eV": -10.4, "upper_mark_eV": -4.1}, "In 5p": {"electrons_per_atom": 1.9, "centre_eV": null, "lower_mark_eV": null, "upper_mark_eV": -1.4}, "P 3p": {"electrons_per_atom": 4.4, "centre_eV": -1.48, "lower_mark_eV": -3.9, "upper_mark_eV": -0.4}}, "shares_within_0.3_eV_of_the_valence_band_top_percent": {"P 3p": 94, "In 5p": 1, "the rest": 5}, "shares_within_0.3_eV_of_the_conduction_band_bottom_percent": {"In 5s": 31, "P 3p": 23, "In 5p": 1, "the rest": 45}, "shares_of_the_highest_filled_state_percent": {"P 3p": 96, "the rest": 4}, "shares_of_the_lowest_empty_state_percent": {"P 3p": 8, "In 5s": 5, "the rest": 88}}, "ground_state": {"method": "r²SCAN+rVV10", "program": "our DFT code", "energy_above_hull_meV_per_atom": 0, "magnetic_order": "none"}, "notes_on_the_results": {"notes": ["Part of In 5p lies far down, among the s bands, which pull its lower mark down to −10.1 eV, and can pull its centre too, which comes out at −4.49 eV, so neither is given as a value.", "The highest energy at which Rb 4p holds most of the states is −11.66 eV, and the next band begins 1.15 eV above that.", "The rest of the states lies in shells that aren't named, such as most elements' outer s, or in no orbital, as between the atoms. At the conduction-band bottom it is so large that the named shells are a poor description. Most metals' empty p shells aren't projected on, so their neighbours' counts and shares take in part of that weight."]}, "run_times": {"this_property": ["Our DFT code, r²SCAN+rVV10 single point with density of states (12 atoms, 5×5×5 k-mesh, 10×10×10 k-mesh for the density of states): 19 s on 16 vCPUs (AMD EPYC)."]}}